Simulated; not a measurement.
{"formula": "Ba3Ag2Zn3", "space_group": "Cmcm", "property": "orbital make-up of the electronic states", "method": {"name": "r²SCAN, with Löwdin's projections of the states", "program": "our DFT code", "known_error": "In our tests on 61 crystals, our DFT code and VASP agreed within 0.05 eV on a centre and 1 point on a share nine times in ten, but another choice of orbitals often changes a share by 10 to 60% of itself, and typically moves a centre by 0.1 eV, or by 0.3 for an early metal's d and 0.7 for a metal's p."}, "notes": ["Our DFT code projects the states on free atoms' orbitals, made orthogonal by Löwdin's method, and our own script averages over energy, so counts and shares are approximate.", "A shell's centre is the mean energy of the middle 80% of its filled states, over all its element's atoms, and its marks are the means around their 10% and 90% points. Its count includes its share of the bonds, so a formally empty shell has one too.", "In our tests against measurement (in arXiv:1505.05245 and arXiv:2007.11150), r²SCAN put the d states of Zn and Cd 1.6 to 3.2 eV too high.", "Energies are from the Fermi level, and states are counted down to −12 eV, or −17 for Ba 5p and Zn 3d. A shell may have gaps between its marks, so its centre is a mean and needn't be a level. Weight in a distant band can pull a mark far out, and the centre too.", "Densities of states are of both spins, and are converged to about 5%, except beside narrow peaks and in dips. Those at the Fermi level are averaged over about 0.1 eV, so beside a steep edge they take in its tail.", "The empty d shell of Ba is projected on for the shares, and not for the counts.", "The d shell of Ba is wide enough to take in part of the neighbours' states, so its weight at the Fermi level can be too high.", "These states are calculated without spin–orbit coupling, which would split Ba 5p."], "caution": "Some of these results are doubtful; see the notes after them.", "values": {"filled_shells": {"Ba 5p": {"electrons_per_atom": 6.0, "centre_eV": -14.21, "lower_mark_eV": -14.4, "upper_mark_eV": -14.1}, "Ag 4d": {"electrons_per_atom": 9.9, "centre_eV": -5.09, "lower_mark_eV": -5.5, "upper_mark_eV": -4.7}, "Zn 3d": {"electrons_per_atom": 10.0, "centre_eV": -7.45, "lower_mark_eV": -7.7, "upper_mark_eV": -7.3}}, "states_at_the_fermi_level_per_eV_per_atom": 0.76, "mean_states_per_eV_per_atom_in_ranges_from_the_fermi_level": {"−1.5 to 0 eV": 0.43, "−0.3 to 0 eV": 0.65, "0 to 0.3 eV": 0.87, "0 to 1.5 eV": 0.93}, "shares_at_the_fermi_level_percent": {"Ba 5d": 57, "Ag 4d": 1, "the rest": 42}, "states_at_the_fermi_level_per_eV_per_atom_of_its_element": {"Ba 5d": 1.15, "Ag 4d": 0.033, "Zn 3d": 0.004}}, "structure": {"cell": {"a": 4.724, "b": 12.067, "c": 17.293}, "sites": [["Ba", "4c", 0, 0.0722, 0.25], ["Ba", "8f", 0, 0.3603, 0.0929], ["Ag", "8f", 0, 0.35, 0.6134], ["Zn", "4c", 0, 0.7745, 0.25], ["Zn", "8f", 0, 0.076, 0.0522]], "relaxed_in": "r²SCAN", "starting_structure": "a calculated one from the Alexandria database"}, "ground_state": {"method": "r²SCAN", "program": "our DFT code", "energy_above_hull_meV_per_atom": 33, "magnetic_order": "none"}, "notes_on_the_results": {"notes": ["Within 1.5 eV of the Fermi level the density of states, per eV and atom and averaged over about 0.1 eV, is highest (1.25) at +1.20 eV. It stays above half of that from −0.18 to +1.43 eV. Within 1.5 eV of the Fermi level it is lowest (0.20) at −1.45 eV.", "The rest of the states lies in shells that aren't named, such as most elements' outer s, or in no orbital, as between the atoms. At the Fermi level it is so large that the named shells are a poor description. Most metals' empty p shells aren't projected on, so their neighbours' counts and shares take in part of that weight."]}, "run_times": {"this_property": ["Our DFT code, r²SCAN single point with density of states, 2 runs (16 atoms, 192 k-points, 900-point k-mesh for the density of states): 72 to 84 s each on 16 vCPUs (AMD EPYC).", "Of these, the runs added for the analysis of the shells (methods run: r²SCAN) used 19 vCPU-minutes.", "Of these, the runs added for the analysis of the Fermi level (methods run: r²SCAN) used 22 vCPU-minutes.", "A calculation may also rest on runs that weren't added for it."]}}